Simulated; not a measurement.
{"formula": "LaHfIr2Al", "space_group": "I-4m2", "property": "electric field gradients and quadrupole couplings", "method": {"name": "r²SCAN", "program": "dft", "known_error": "These runs use's own PAW data, which differ from the ground state's."}, "notes": ["The gradients are for atoms at rest. Vzz is the tensor's principal value of largest size. A coupling is the size of eQVzz/h, for the isotope's tabulated quadrupole moment Q (Stone, IAEA, INDC(NDS)-0833, 2021).", "Spin–orbit coupling is left out, which can move the gradients at and beside Hf and Ir. In our tests it moved some heavy elements' by next to nothing, and Bi's in Bi₂Se₃ by over half."], "caution": "Some of these results are doubtful; see the notes after them.", "values": {"sites": {"La": {"Vzz_1e21_V_per_m2": 10.0, "asymmetry": 0.0, "isotope": "139La", "quadrupole_coupling_size_MHz": 50.0, "highest_NQR_line_MHz": 10.7}, "Hf": {"Vzz_1e21_V_per_m2": 13.2, "asymmetry": 0.0, "isotope": "177Hf", "quadrupole_coupling_size_MHz": 1079, "highest_NQR_line_MHz": 231}, "Ir": {"Vzz_1e21_V_per_m2": -29.8, "asymmetry": 0.77, "Vzz_axis": "along c (towards a neighbouring Ir)", "isotope": "191Ir", "quadrupole_coupling_size_MHz": 588, "highest_NQR_line_MHz": 322}, "Al": {"Vzz_1e21_V_per_m2": 0.33, "asymmetry": 0.0, "isotope": "27Al", "quadrupole_coupling_size_MHz": 1.18, "highest_NQR_line_MHz": 0.353}}}, "structure": {"cell": {"a": 4.192, "c": 11.733}, "sites": [["La", "2a", 0, 0, 0], ["Hf", "2c", 0, 0.5, 0.25], ["Ir", "4e", 0, 0, 0.3855], ["Al", "2d", 0, 0.5, 0.75]], "relaxed_in": "r²SCAN", "starting_structure": "a calculated one from the Alexandria database"}, "ground_state": {"method": "r²SCAN", "program": "dft", "energy_above_hull_meV_per_atom": 10, "magnetic_order": "none"}, "notes_on_the_results": {"notes": ["By Löwdin's projections in the DFT code, Ir's d orbitals hold 8.08 electrons, and dxy + dx²−y² − (dxz + dyz)/2 − dz² is +0.11, with z along the axis of Vzz. These counts move charge from anions to cations, so they compare only between sites with like neighbours, and to about 0.03 electron. A positive imbalance makes Vzz more positive, but uneven p orbitals, which aren't counted, often outweigh it.", "The gradient at Ir is less sure than the known error says.", "At La, Hf and Al, a coarser mesh of k-points may change the gradient by up to a quarter, or by 0.04 × 10²¹ V/m² where it is small."]}, "run_times": {"this_property": ["r²SCAN single point with electric field gradients (5 atoms, 4,000 k-points): 2.2 min on 4 vCPUs (Intel Xeon).", "r²SCAN single point with electric field gradients on a coarser k-mesh as a check (5 atoms, 1,944 k-points): 38 s on 4 vCPUs (Intel Xeon).", "r²SCAN single point (5 atoms, 864 k-points): 18 s on 4 vCPUs (AMD EPYC).", "Together these used 13 vCPU-minutes."]}}